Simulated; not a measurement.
{"material": "amorphous SiO₂/largely crystalline HfO₂ with an oxide layer of 75% Zr and 25% Ce", "family": "dipole layers between amorphous silica and largely crystalline hafnia", "design": {"dopant": "Ce", "codopant": "Zr", "share": 75}, "added_cations_1e14_per_cm2": {"Ce": 1.81, "Zr": 5.44}, "method": "Learned potentials made this structure. NEP89 quenched the two films, and PET-MAD relaxed them, and then, with every mass set to 25 u, melted the middle of the stack at 5000 K, held it at 3200 K for 4.5 ps, cooled it to 1400 K in 9 ps and then to 100 K, and relaxed it. r²SCAN at 500 eV (PAW, Γ point, dipole correction) then relaxed it for up to 12 steps, towards 0.12 eV/Å. Atoms tagged 0 stayed where the potentials put them, and those tagged 2 moved as one body. The undoped stacks' and crystalline oxides' values were calculated beforehand in the DFT code, with the same PAW files. A threshold shift is the vacuum step of a blank, which is the same stack with a layer of HfO₂, less this stack's.", "check_against_measurements": "This method missed its check: for six elements, differences between mean shifts were 0.32 V off, where 0.25 was allowed and predicting no change gives 0.44. That supports a large change's direction, and not its size. The other quantities are unchecked. No measured shift was compared for Ce. No measured shift was compared for Zr.", "limits": "There is no silicon channel, gate metal or fixed charge, and the layer was put at the interface by hand. The potentials have no explicit long-range electrostatics. PET-MAD's energies favour large dipoles more than r²SCAN's do, so it probably exaggerates differences between layers. The slab's free faces can set its gap. The melt's height is fixed by an assumed volume for each oxide, which the added thickness mostly repeats.", "note": "This is one small glass. Its step scatters from glass to glass by 0.6 to 1.2 V, depending on the layer, so only the mean of many is a prediction. A state's shares are as the DFT code divides it among the atoms, and another division would give other shares.", "zero_of_the_shifts": "The blank only adds HfO₂ to HfO₂, which should shift nothing, yet its vacuum step lies 0.26 ± 0.05 V from that of the stack with no layer, for an unknown cause. So the zero of these shifts is unsure by about that much, and those from the blank were mostly more negative than the measured ones.", "threshold_shift_of_all_cells_V": {"mean": -0.289, "standard_error": 0.06, "cells": 124, "mean_from_the_stack_with_no_layer": -0.02}, "r2SCAN": {"vacuum_step_hafnia_less_silica_eV": -1.451, "slab_gap_eV": 1.379, "highest_filled_state_shares": {"O": 0.96, "Si": 0.03, "Hf": 0.0, "Ce": 0.0, "Zr": 0.01}, "lowest_empty_state_shares": {"O": 0.03, "Si": 0.0, "Hf": 0.0, "Ce": 0.97, "Zr": 0.0}, "threshold_shift_V": -0.226, "largest_force_left_eV_per_angstrom": 0.117, "dopants": {"Ce": {"effective_coordination_number": 4.9, "oxygen_bond_angstrom": 2.243, "share_of_its_oxygens_on_Si": 0.3, "share_of_its_oxygens_on_Hf": 0.2}, "Zr": {"effective_coordination_number": 5.29, "oxygen_bond_angstrom": 2.08, "share_of_its_oxygens_on_Si": 0.3, "share_of_its_oxygens_on_Hf": 0.52}}, "Si_O_Si_bridges": 43, "oxygens_on_one_Si": 11, "O_O_bonds": 0}, "structure_from_the_learned_potentials": {"cell_angstrom": [10.5, 10.5, 29.0], "elements": "O O O O Si O O Si Si Si O O Si O O O O Si Si O O O O O Si Si O Si O O O O O Si Si Si O Si Si Si Si O O O O O O Si O O O O O O O O O O Si Si Si O O Si O O Si O O O Si O O O Hf O O Hf O O O Hf O O Hf O Hf Hf O O O O Hf Hf Hf O O O Hf Hf O O O O O O O Hf Hf Hf Hf O O Hf Hf O O O O Hf O O Hf Hf O Hf O Hf O O O Hf O O O O O O Hf O O O O O Ce O O Zr O Ce O O Zr O O O O Zr O O O O O O O Zr Zr Zr", "tags": "010010111110011101101110100110101000000001110010011010100001000001101110212112121222212221121112211222222211111112221111121121121212121222221211111111111111111111111111", "positions_angstrom": [[6.782, 2.084, 7.324], [3.559, 5.563, 11.911], [2.41, 1.189, 8.122], [6.141, 0.869, 5.085], [1.001, 7.047, 10.997], [6.708, 7.78, 6.353], [6.329, 6.572, 15.469], [0.078, 1.912, 10.872], [10.182, 4.862, 9.602], [6.466, 8.551, 11.711], [8.114, 3.757, 14.949], [4.824, 8.987, 5.206], [7.979, 6.825, 6.771], [4.814, 2.038, 11.831], [5.05, 7.794, 11.592], [10.226, 7.859, 10.295], [10.348, 5.186, 8.006], [2.469, 0.429, 9.536], [8.758, 7.319, 9.729], [9.706, 1.882, 7.727], [1.571, 1.328, 10.514], [4.947, 9.231, 14.967], [8.812, 5.699, 9.992], [5.014, 4.557, 7.522], [5.204, 0.859, 10.818], [10.426, 5.354, 6.391], [1.465, 5.712, 5.939], [9.733, 4.137, 15.043], [2.046, 9.429, 9.162], [2.702, 5.34, 8.217], [10.21, 3.337, 10.138], [10.083, 3.88, 5.834], [0.969, 6.918, 12.59], [9.359, 0.531, 8.561], [7.016, 2.098, 5.712], [4.957, 0.007, 5.813], [5.346, 5.989, 5.263], [6.513, 0.741, 8.181], [1.21, 9.049, 7.845], [5.143, 7.518, 5.873], [9.977, 2.309, 6.18], [7.562, 8.069, 10.605], [9.442, 9.443, 20.089], [0.077, 4.667, 13.816], [9.336, 6.486, 5.896], [7.905, 10.429, 8.2], [2.749, 3.458, 12.592], [2.366, 6.455, 7.09], [0.948, 1.643, 5.846], [6.029, 10.17, 11.648], [6.172, 1.299, 9.634], [7.331, 5.355, 6.96], [0.921, 5.542, 10.38], [8.602, 1.874, 5.372], [4.136, 3.804, 10.076], [1.222, 7.476, 7.635], [6.362, 3.542, 5.311], [3.753, 7.246, 6.736], [2.174, 0.802, 6.526], [3.94, 6.819, 10.93], [5.979, 4.816, 6.241], [10.334, 9.829, 8.12], [5.356, 10.391, 7.41], [4.13, 4.898, 8.838], [1.809, 9.721, 6.497], [4.663, 6.259, 9.582], [4.183, 3.748, 11.78], [3.577, 0.885, 5.705], [9.519, 0.883, 10.139], [6.948, 8.47, 13.271], [7.397, 7.354, 14.412], [8.545, 7.534, 8.091], [7.583, 5.635, 22.089], [5.432, 4.226, 12.766], [2.331, 6.754, 22.386], [4.487, 6.816, 18.096], [4.233, 2.17, 14.54], [9.333, 1.503, 22.387], [0.906, 9.045, 15.159], [7.581, 8.161, 21.897], [5.968, 1.268, 16.47], [4.081, 4.171, 23.486], [4.073, 2.914, 21.902], [5.831, 8.127, 23.848], [2.331, 1.506, 22.387], [7.622, 6.95, 18.165], [5.833, 6.753, 22.38], [4.08, 9.42, 23.484], [2.334, 5.32, 23.915], [9.2, 4.29, 20.032], [9.315, 1.752, 20.279], [0.578, 8.161, 21.899], [7.572, 8.204, 19.761], [2.276, 0.287, 18.062], [4.094, 2.9, 19.696], [5.834, 5.319, 23.909], [0.579, 2.912, 21.904], [2.317, 1.665, 16.396], [6.074, 0.502, 18.458], [5.832, 1.503, 22.385], [9.332, 2.876, 23.857], [2.329, 8.127, 23.855], [5.831, 0.067, 23.912], [2.332, 0.069, 23.913], [4.081, 0.388, 22.093], [7.581, 2.911, 21.901], [3.194, 3.645, 18.005], [6.425, 4.759, 14.346], [7.492, 3.289, 19.637], [0.402, 3.085, 19.903], [4.056, 7.922, 19.701], [5.47, 9.4, 19.448], [3.906, 0.189, 10.194], [0.581, 9.416, 23.484], [7.582, 9.416, 23.482], [9.332, 0.066, 23.914], [5.902, 7.026, 20.329], [0.481, 9.791, 18.109], [5.635, 4.214, 19.251], [9.362, 0.417, 18.709], [9.341, 6.926, 20.189], [7.582, 0.386, 22.095], [9.401, 5.659, 18.431], [6.032, 5.734, 17.609], [9.331, 8.124, 23.852], [0.658, 8.279, 19.706], [2.25, 6.977, 20.255], [7.583, 4.169, 23.482], [5.905, 1.763, 20.143], [9.331, 5.318, 23.911], [2.928, 10.477, 13.762], [0.582, 4.168, 23.488], [2.277, 2.068, 20.227], [5.83, 2.879, 23.853], [4.152, 1.325, 18.331], [0.582, 0.385, 22.094], [0.584, 5.633, 22.095], [2.33, 2.878, 23.859], [9.334, 6.752, 22.382], [4.073, 8.163, 21.899], [7.696, 6.034, 13.52], [4.081, 5.637, 22.094], [0.469, 1.902, 18.255], [0.77, 4.602, 18.654], [1.87, 1.86, 13.894], [7.462, 1.048, 14.24], [2.28, 4.02, 15.269], [2.934, 8.774, 15.031], [2.494, 9.427, 19.611], [5.406, 0.4, 14.02], [10.091, 4.952, 16.427], [10.493, 7.375, 17.905], [10.011, 8.761, 16.373], [7.779, 1.82, 18.214], [7.782, 4.472, 17.963], [9.195, 0.193, 16.533], [2.887, 6.823, 14.621], [2.007, 5.439, 13.529], [7.68, 9.744, 18.381], [3.047, 9.459, 16.922], [8.555, 7.992, 15.297], [2.528, 7.56, 10.662], [0.143, 1.91, 12.484], [5.495, 4.258, 16.177], [10.236, 2.613, 15.525], [8.12, 1.718, 15.875], [4.261, 2.61, 16.439], [1.292, 3.532, 16.929]]}, "structure_after_r2SCAN": {"cell_angstrom": [10.5, 10.5, 29.0], "elements": "O O O O Si O O Si Si Si O O Si O O O O Si Si O O O O O Si Si O Si O O O O O Si Si Si O Si Si Si Si O O O O O O Si O O O O O O O O O O Si Si Si O O Si O O Si O O O Si O O O Hf O O Hf O O O Hf O O Hf O Hf Hf O O O O Hf Hf Hf O O O Hf Hf O O O O O O O Hf Hf Hf Hf O O Hf Hf O O O O Hf O O Hf Hf O Hf O Hf O O O Hf O O O O O O Hf O O O O O Ce O O Zr O Ce O O Zr O O O O Zr O O O O O O O Zr Zr Zr", "tags": "010010111110011101101110100110101000000001110010011010100001000001101110212112121222212221121112211222222211111112221111121121121212121222221211111111111111111111111111", "positions_angstrom": [[6.782, 2.084, 7.324], [3.577, 5.585, 11.881], [2.41, 1.189, 8.122], [6.141, 0.869, 5.085], [1.031, 7.084, 10.94], [6.708, 7.78, 6.353], [6.352, 6.675, 15.286], [0.07, 1.915, 10.843], [10.186, 4.872, 9.602], [6.463, 8.591, 11.64], [8.083, 3.867, 14.667], [4.824, 8.987, 5.206], [7.979, 6.825, 6.771], [4.727, 2.006, 11.77], [5.06, 7.802, 11.577], [10.239, 7.869, 10.248], [10.348, 5.186, 8.006], [2.458, 0.423, 9.527], [8.768, 7.32, 9.716], [9.706, 1.882, 7.727], [1.575, 1.31, 10.536], [4.978, 9.234, 15.001], [8.816, 5.705, 9.996], [5.014, 4.557, 7.522], [5.18, 0.865, 10.756], [10.426, 5.354, 6.391], [1.465, 5.712, 5.939], [9.698, 4.234, 14.774], [2.02, 9.43, 9.171], [2.702, 5.34, 8.217], [10.229, 3.338, 10.114], [10.083, 3.88, 5.834], [1.045, 7.041, 12.533], [9.359, 0.531, 8.561], [7.016, 2.098, 5.712], [4.957, 0.007, 5.813], [5.346, 5.989, 5.263], [6.513, 0.741, 8.181], [1.21, 9.049, 7.845], [5.143, 7.518, 5.873], [9.977, 2.309, 6.18], [7.57, 8.093, 10.565], [9.343, 9.625, 19.82], [0.06, 4.735, 13.552], [9.336, 6.486, 5.896], [7.905, 10.429, 8.2], [2.69, 3.464, 12.461], [2.366, 6.455, 7.09], [0.948, 1.643, 5.846], [6.016, 10.189, 11.555], [6.164, 1.35, 9.61], [7.331, 5.355, 6.96], [0.917, 5.552, 10.396], [8.602, 1.874, 5.372], [4.093, 3.776, 10.025], [1.222, 7.476, 7.635], [6.362, 3.542, 5.311], [3.753, 7.246, 6.736], [2.174, 0.802, 6.526], [3.966, 6.824, 10.89], [5.979, 4.816, 6.241], [10.334, 9.829, 8.12], [5.356, 10.391, 7.41], [4.13, 4.898, 8.838], [1.809, 9.721, 6.497], [4.712, 6.236, 9.574], [4.148, 3.695, 11.703], [3.577, 0.885, 5.705], [9.515, 0.879, 10.135], [6.931, 8.624, 13.206], [7.416, 7.441, 14.245], [8.545, 7.534, 8.091], [7.488, 5.833, 21.797], [5.439, 4.178, 12.608], [2.237, 6.952, 22.094], [4.408, 6.991, 17.794], [4.127, 2.154, 14.329], [9.239, 1.701, 22.095], [0.969, 9.212, 14.978], [7.486, 8.359, 21.605], [5.897, 1.414, 16.194], [3.987, 4.368, 23.194], [3.978, 3.112, 21.611], [5.737, 8.325, 23.557], [2.236, 1.703, 22.095], [7.542, 7.113, 17.903], [5.739, 6.951, 22.089], [3.986, 9.618, 23.192], [2.24, 5.518, 23.624], [9.105, 4.474, 19.746], [9.204, 1.942, 19.989], [0.484, 8.359, 21.608], [7.467, 8.38, 19.469], [2.211, 0.452, 17.872], [4.008, 3.077, 19.419], [5.74, 5.517, 23.618], [0.485, 3.109, 21.613], [2.216, 1.749, 16.154], [5.987, 0.673, 18.172], [5.738, 1.701, 22.094], [9.238, 3.074, 23.566], [2.234, 8.325, 23.563], [5.737, 0.265, 23.62], [2.238, 0.267, 23.622], [3.986, 0.586, 21.802], [7.486, 3.109, 21.61], [3.088, 3.797, 17.741], [6.409, 4.873, 14.118], [7.415, 3.456, 19.342], [0.3, 3.262, 19.626], [3.963, 8.112, 19.39], [5.38, 9.585, 19.173], [3.91, 0.159, 10.127], [0.487, 9.614, 23.192], [7.488, 9.613, 23.191], [9.238, 0.264, 23.622], [5.795, 7.206, 20.033], [0.418, 9.959, 17.876], [5.552, 4.376, 18.952], [9.279, 0.578, 18.445], [9.26, 7.107, 19.903], [7.488, 0.584, 21.804], [9.323, 5.831, 18.151], [5.954, 5.897, 17.35], [9.236, 8.322, 23.56], [0.571, 8.453, 19.447], [2.168, 7.154, 19.958], [7.489, 4.367, 23.19], [5.828, 1.943, 19.856], [9.236, 5.516, 23.62], [3.034, 10.394, 13.606], [0.488, 4.366, 23.197], [2.189, 2.233, 19.938], [5.736, 3.076, 23.562], [4.08, 1.516, 18.047], [0.488, 0.582, 21.802], [0.489, 5.831, 21.804], [2.236, 3.076, 23.567], [9.239, 6.95, 22.09], [3.979, 8.361, 21.608], [7.624, 6.173, 13.256], [3.986, 5.835, 21.803], [0.385, 2.068, 17.992], [0.684, 4.764, 18.385], [1.901, 1.773, 13.726], [7.427, 1.131, 14.019], [2.326, 4.072, 15.083], [2.976, 8.765, 14.963], [2.392, 9.636, 19.439], [5.393, 0.369, 13.934], [10.046, 5.08, 16.14], [10.452, 7.533, 17.639], [10.02, 8.926, 16.128], [7.706, 1.986, 17.911], [7.716, 4.632, 17.663], [9.15, 0.324, 16.268], [2.896, 6.823, 14.551], [2.015, 5.465, 13.407], [7.592, 9.919, 18.106], [3.018, 9.549, 16.838], [8.646, 7.992, 15.078], [2.563, 7.537, 10.544], [0.097, 1.901, 12.453], [5.424, 4.389, 15.901], [10.186, 2.728, 15.297], [8.08, 1.859, 15.622], [4.154, 2.786, 16.166], [1.2, 3.656, 16.689]]}, "run_times": ["melt and quench of 2 cells with the learned potential PET-MAD, 64 runs (168 atoms): 2,177 to 7,781 s each on 4 vCPUs (AMD EPYC, Intel Xeon).", "r²SCAN relaxation, 128 runs (168 atoms): 385 to 3,536 s each on 16 vCPUs (AMD EPYC, Intel Xeon).", "HSE06 single point, 4 runs (168 atoms): 550 to 2,776 s each on 16 vCPUs (AMD EPYC, Intel Xeon)."]}